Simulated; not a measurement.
{"formula": "NbRh3In2", "space_group": "P4/mmm", "property": "orbital make-up of the electronic states", "method": {"name": "r²SCAN, with Löwdin's projections of the states", "program": "our DFT code", "known_error": "In our tests on 61 crystals, our DFT code and VASP agreed within 0.05 eV on a centre and 1 point on a share nine times in ten, but another choice of orbitals often changes a share by 10 to 60% of itself, and typically moves a centre by 0.1 eV, or by 0.3 for an early metal's d and 0.7 for a metal's p."}, "notes": ["Our DFT code projects the states on free atoms' orbitals, made orthogonal by Löwdin's method, and our own script averages over energy, so counts and shares are approximate.", "A shell's centre is the mean energy of the middle 80% of its filled states, over all its element's atoms, and its marks are the means around their 10% and 90% points. Its count includes its share of the bonds, so a formally empty shell has one too.", "Energies are from the Fermi level, and states are counted down to −12 eV, or −17 for Nb 4d, In 5s and In 5p. A shell may have gaps between its marks, so its centre is a mean and needn't be a level. Weight in a distant band can pull a mark far out, and the centre too.", "Densities of states are of both spins, and are converged to about 5%, except beside narrow peaks and in dips. Those at the Fermi level are averaged over about 0.1 eV, so beside a steep edge they take in its tail.", "The rest of the states lies in shells that aren't named, such as most elements' outer s, or in no orbital, as between the atoms. Most metals' empty p shells aren't projected on, so their neighbours' counts and shares take in part of that weight.", "These states are calculated without spin–orbit coupling, which would split In 5p."], "structure": {"cell": {"a": 3.008, "c": 10.745}, "sites": [["Nb", "1a", 0, 0, 0], ["Rh", "1d", 0.5, 0.5, 0.5], ["Rh", "2h", 0.5, 0.5, 0.1654], ["In", "2g", 0, 0, 0.3349]], "relaxed_in": "r²SCAN", "starting_structure": "a calculated one from the Alexandria database"}, "values": {"filled_shells": {"Nb 4d": {"electrons_per_atom": 4.0, "centre_eV": -2.66, "lower_mark_eV": -4.6, "upper_mark_eV": -0.3}, "Rh 4d": {"electrons_per_atom": 8.4, "centre_eV": -2.67, "lower_mark_eV": -4.5, "upper_mark_eV": -1.1}, "In 5s": {"electrons_per_atom": 1.0, "centre_eV": -6.91, "lower_mark_eV": -9.3, "upper_mark_eV": -3.2}, "In 5p": {"electrons_per_atom": 2.1, "centre_eV": -4.12, "lower_mark_eV": -7.9, "upper_mark_eV": -1.2}}, "states_at_the_fermi_level_per_eV_per_atom": 0.51, "mean_states_per_eV_per_atom_in_ranges_from_the_fermi_level": {"−1.5 to 0 eV": 0.74, "−0.3 to 0 eV": 0.57, "0 to 0.3 eV": 0.5, "0 to 1.5 eV": 0.57}, "shares_at_the_fermi_level_percent": {"Rh 4d": 45, "Nb 4d": 41, "In 5p": 8, "In 5s": 1, "the rest": 5}, "states_at_the_fermi_level_per_eV_per_atom_of_its_element": {"Nb 4d": 1.24, "Rh 4d": 0.46, "In 5s": 0.02, "In 5p": 0.12}}, "ground_state": {"method": "r²SCAN", "program": "our DFT code", "energy_above_hull_meV_per_atom": 43, "magnetic_order": "none"}, "notes_on_the_results": {"notes": ["Within 1.5 eV of the Fermi level the density of states, per eV and atom and averaged over about 0.1 eV, is highest (1.45) at −1.45 eV. Within 1.5 eV of the Fermi level it is lowest (0.48) at +0.05 eV."]}, "run_times": {"this_property": ["Our DFT code, r²SCAN single point with density of states (6 atoms, 576 k-points, 2,904-point k-mesh for the density of states): 38 s on 4 vCPUs (AMD EPYC)."]}}